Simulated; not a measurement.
{"formula": "W3MoTe2Se2S4", "space_group": "P3m1", "property": "relaxed structure and formation energy", "method": {"name": "r²SCAN+rVV10", "program": "our DFT code", "known_error": "On layered crystals in our tests, it missed measured formation enthalpies by 0.08 eV per atom and volumes by 1.9% on average. Its competing phases and elements may have used any of our builds. Put on one zero, their energies agreed within 0.13 meV per atom in nine of ten, but about one magnetic run in fifty ended in another state."}, "notes": ["The values with spin–orbit coupling rest on a further run, with no atom moved. All the others leave it out. In our tests on six compounds, our DFT code and VASP differed by 0.01 eV per atom on average in the coupling's effect on the formation energy.", "The hull is built from a list of measured and predicted phases of these elements, in the same method. Most of those were relaxed by a learned potential and then loosely by DFT, which in a few left the potential's cell as it was.", "In our tests the cohesive energies of 22 transition metals missed by 0.4 eV per atom on average, and a compound carries its elements' errors in proportion.", "A label such as W1 counts that element's sites, in the structure's order."], "caution": "Some of these results are doubtful; see the notes after them.", "structure": {"cell": {"a": 3.287, "c": 26.172}, "sites": [["W", "1a", 0, 0, 0], ["W", "1a", 0, 0, 0.4989], ["W", "1b", "1/3", "2/3", 0.7422], ["Mo", "1b", "1/3", "2/3", 0.2565], ["Te", "1b", "1/3", "2/3", 0.0729], ["Te", "1b", "1/3", "2/3", 0.9272], ["Se", "1b", "1/3", "2/3", 0.4351], ["Se", "1b", "1/3", "2/3", 0.5627], ["S", "1a", 0, 0, 0.1983], ["S", "1a", 0, 0, 0.3145], ["S", "1a", 0, 0, 0.6839], ["S", "1a", 0, 0, 0.8005]], "relaxed_in": "r²SCAN+rVV10", "before_relaxation": {"source": "a calculated one from the Alexandria database", "space_group": "P3m1", "cell": {"a": 3.308, "c": 29.526}, "sites": [["W", "1a", 0, 0, 0], ["W", "1a", 0, 0, 0.4986], ["W", "1b", "1/3", "2/3", 0.7421], ["Mo", "1b", "1/3", "2/3", 0.2536], ["Te", "1b", "1/3", "2/3", 0.0652], ["Te", "1b", "1/3", "2/3", 0.9348], ["Se", "1b", "1/3", "2/3", 0.4414], ["Se", "1b", "1/3", "2/3", 0.5557], ["S", "1a", 0, 0, 0.2019], ["S", "1a", 0, 0, 0.3053], ["S", "1a", 0, 0, 0.6902], ["S", "1a", 0, 0, 0.7941]]}}, "values": {"formation_energy_eV_per_atom": -0.594, "energy_above_hull_meV_per_atom": 94, "cohesive_energy_eV_per_atom": 5.09, "band_gap_eV": 0.0, "states_at_fermi_level_per_eV_per_atom": 0.06, "unenhanced_sommerfeld_coefficient_mJ_per_K2_per_mol_of_atoms": 0.14, "density_g_per_cm3": 8.06, "volume_Å3_per_atom": 20.4, "magnetic_order": "none", "formation_energy_with_spin_orbit_eV_per_atom": -0.574, "band_gap_with_spin_orbit_eV": 0.0, "states_at_fermi_level_with_spin_orbit_per_eV_per_atom": 0.07, "dimensions_of_bonding": 2, "is_polar": true, "nearest_neighbours_Å": {"Mo–S": 2.43, "W–S": 2.43, "W–Se": 2.53, "W–Te": 2.69}, "neighbours": {"W1": "6 Te at 2.69 Å and 6 W at 3.29 Å [WTe₆ trigonal prism]", "W2": "6 Se at 2.53 Å and 6 W at 3.29 Å [WSe₆ trigonal prism]", "W3": "6 S at 2.43 Å and 6 W at 3.29 Å [WS₆ trigonal prism]", "Mo": "6 S at 2.43 Å and 6 Mo at 3.29 Å [MoS₆ trigonal prism]", "Te1 and Te2": "3 W at 2.69 Å", "Se1 and Se2": "3 W at 2.53 Å", "S1 and S2": "3 Mo at 2.43 Å", "S3 and S4": "3 W at 2.43 Å"}, "lowest_mixture_of_other_formulas": [{"formula": "WS2", "space_group": "P6_3/mmc", "share_of_atoms": 0.5, "formation_energy_eV_per_atom": -0.916, "structure_is_from": "the Materials Project"}, {"formula": "MoTe2", "space_group": "P6_3/mmc", "share_of_atoms": 0.25, "formation_energy_eV_per_atom": -0.306, "structure_is_from": "the Materials Project"}, {"formula": "WSe2", "space_group": "P6_3/mmc", "share_of_atoms": 0.25, "formation_energy_eV_per_atom": -0.614, "structure_is_from": "the Materials Project"}], "energy_above_that_mixture_meV_per_atom": 94}, "notes_on_the_results": {"notes": ["DFT reaches this structure both by itself and after a learned potential has taken the relaxation's first steps. No distortion of lower symmetry was looked for, except any that an order of spins or orbitals brings, so the crystal may be unstable against one.", "The states at the Fermi level are averaged over about 0.1 eV. Its bands overlap so little that this average may be what gives it most of them, so they and the Sommerfeld coefficient are only rough.", "Through its 6 Te, W1 shares edges with 6 W. Through its 6 Se, W2 shares edges with 6 W. Through its 6 S, W3 shares edges with 6 W. Through its 6 S, Mo shares edges with 6 Mo.", "The strongest bonds, judged by their lengths, form layers, and the shortest contact between those is Se–S at 3.68 Å.", "The formation energy is relative to bcc W, bcc Mo, trigonal Te, trigonal Se and orthorhombic S₈.", "Another structure of this formula, one from the Materials Project in space group P3m1 too but with its atoms arranged differently, lies 35 meV per atom below the crystal. That structure has a formation energy of −0.629 eV per atom and 20.4 Å³ per atom, and is listed with 12 atoms in its primitive cell. On its own mesh of k-points, that structure's gap is 0.1 eV in r²SCAN+rVV10 (a full calculation, which looks between those k-points, may find it up to 1 eV narrower, or closed).", "No lower state came from starting with parallel spins.", "It has no gap, as the valence and conduction bands overlap, by at least 0.03 eV.", "With spin–orbit coupling it has no gap, as the valence and conduction bands touch. Without it there is none, as they overlap by at least 0.03 eV.", "Its bands, in r²SCAN+rVV10, touch or overlap only slightly, and that functional can close a real gap."]}, "run_times": {"relaxation_and_ground_state": ["The learned potential PET-MAD, first guess at the structure, which DFT may not use (12 atoms): 16 s on 4 vCPUs (AMD EPYC).", "Our DFT code, r²SCAN+rVV10 single point, 4 runs (12 atoms): from 13 s (144 k-points, light settings) to 27 s (288 k-points) on 4 vCPUs (AMD EPYC), summing to 82 s.", "Our DFT code, r²SCAN+rVV10 single point, 2 runs (12 atoms, 144 k-points, spin-polarised, light settings): 8 to 9 s each on 16 vCPUs (AMD EPYC).", "Our DFT code, r²SCAN+rVV10 relaxation, 3 runs (12 atoms): from 14 s (225 k-points, 4 steps) to 17 s (450 k-points, 2 steps) on 16 vCPUs (AMD EPYC), summing to 47 s.", "Our DFT code, r²SCAN+rVV10 relaxation, 2 runs (12 atoms, 49 k-points): 19 s (4 steps) and 21 s (6 steps) on 4 vCPUs (AMD EPYC).", "Our DFT code, r²SCAN+rVV10 single point with band energies, 3 runs (12 atoms, 225 k-points): from 11 s (bands at 39 k-points) to 52 s (bands at 388 k-points) on 16 vCPUs, summing to 91 s.", "Our DFT code, r²SCAN+rVV10 single point with band energies (12 atoms, 225 k-points, bands at 11 k-points): 18 s on 4 vCPUs (AMD EPYC).", "Our DFT code, r²SCAN+rVV10 single point with density of states (12 atoms, 144 k-points, 1,152-point k-mesh for the density of states): 15 s on 16 vCPUs (AMD EPYC).", "Our DFT code, r²SCAN+rVV10+SOC single point with density of states (12 atoms, 144 k-points, 1,152-point k-mesh for the density of states): 2.6 min on 16 vCPUs (AMD EPYC).", "Our DFT code, r²SCAN+rVV10+SOC single point with band energies (12 atoms, 144 k-points, bands at 11 k-points): 20 s on 16 vCPUs (AMD EPYC).", "Together these used 1.7 vCPU-hours."]}}